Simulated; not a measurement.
{"formula": "V2O5", "space_group": "C2/m", "property": "point defect", "of": {"defect": "O vacancy", "site": ["O", "4i", 0.1467, 0, 0.4811]}, "method": {"name": "r²SCAN+rVV10 supercell at one k-point, searched from several starting structures in PBEsol, corrected for its size, and set against HSE06's band edges", "program": "VASP 6.6.1, with our DFT code for the band edges and the permittivity, and pydefect 0.10.1 for the correction", "known_error": "Seven anion vacancies' levels were 0.6 eV from measured ones on average; formation energies were 0.5 eV off for Schottky and Frenkel pairs, nearly all in halides, and a like calculation of neutral oxygen vacancies was 0.8 eV off."}, "notes": ["Only the nearest neighbours are listed, so longer bonds may be left out. In such a compound of V, HSE06's gap may be too wide as well as too narrow, and the levels' depths err with it. The edges' error also passes into the formation energies of charged states, and of those with a shallow or localised carrier.", "The remaining notes are on the crystal's structure and ground state.", "The gap in r²SCAN+rVV10 is typically 20 to 30% too narrow, by our tests."], "caution": "Some of these results are doubtful; see the notes after them.", "values": {"host_band_gap_eV": 3.14, "stable_charges": [2, 1, 0], "further_charges_may_be_stable": true, "transition_levels": [{"charges": "+2/+1", "above_valence_band_eV": 2.52, "below_conduction_band_eV": 0.61, "kind": "electron localised at the defect"}, {"charges": "+1/0", "above_valence_band_eV": null, "below_conduction_band_eV": null}], "formation_energy_with_fermi_level_at_valence_band_top_eV": {"+2": -3.85, "+1": -1.33, "0": null}, "formation_energy_with_fermi_level_in_mid_gap_eV": -0.72, "growth_for_these_energies": {"chemical_potentials_from_elements_at_0_K_eV": {"O": -1.07}, "in_equilibrium_with": ["solid V₃O₇ from the Materials Project"]}, "unpaired_electrons": {"+2": 0, "+1": 1}, "capture_of_a_carrier": {"charge_before": 1, "captures": "hole", "zero_phonon_line_eV": 2.52, "relaxation_energy_eV": 0.64, "mean_phonon_energy_meV": 94, "huang_rhys_factor": 6.8, "classical_barrier_to_nonradiative_capture_eV": 1.39, "emission_peak_if_radiative_eV": 1.88, "emission_width_at_300_K_eV": 0.59}}, "structure": {"cell": {"a": 11.509, "b": 3.539, "c": 4.241, "beta": 90.38}, "sites": [["V", "4i", 0.1483, 0, 0.1091], ["O", "2a", 0, 0, 0], ["O", "4i", 0.1467, 0, 0.4811], ["O", "4i", 0.3186, 0, 0.9988]], "relaxed_in": "r²SCAN+rVV10", "starting_structure": "a calculated one from the Materials Project"}, "ground_state": {"method": "r²SCAN+rVV10", "program": "our DFT code", "energy_above_hull_meV_per_atom": 15, "magnetic_order": "none"}, "notes_on_the_results": {"notes": ["Charges from +2 to 0 were calculated, in a supercell of 70 atoms whose images lie 10.4 Å apart. There, at one mean-value k-point, away from Γ, VASP relaxed six defect structures with PBEsol, and then, with r²SCAN+rVV10, the best at each charge that the defect held. A relaxation stops, often at its first step in the second functional, once it is predicted to gain under 4 meV more in the first or 8 meV in the second, and that gain is counted. One that runs out of steps may have up to 50 meV left. The size correction (after Kumagai and Oba) uses a static permittivity of 5 to 25 by axis. Of three sites it is on the one that is lowest at a charge of +2, by 0.58 and 2.47 eV in PBEsol. Its other charges were started only there, and on another site its levels may differ.", "Aligned by the mean electrostatic potential, HSE06's valence-band top lies 0.67 eV below r²SCAN+rVV10's, and its conduction-band bottom 0.59 eV above r²SCAN+rVV10's, whose gap is 1.87 eV with the supercell's settings. Unless it is said below, a deep level stays put while those edges move, so its depth changes by that edge's shift.", "At the level (+2/+1) the electron is localised on a single V (one with 6 O neighbours). Its energy is taken from the orbital that it fills, in the distorted cell with that orbital empty, since r²SCAN would spread it out, and moves with the conduction-band bottom from r²SCAN to HSE06. The level (+1/0) isn't given: a further electron may well be held like the one before it, but this method can't show how deeply. It isn't known whether the defect can turn negative.", "At a charge of +2, one V atom nearby moves 1.0 Å away from the site, and then has 5 O at 1.71 to 1.99 Å. At a charge of +1 the defect has the localised electron. 64% of its orbital is on one V, with 7% on another V nearby. The first V's 6 bonds to O, of 1.70 to 2.19 Å, change by between −0.04 and +0.08 Å.", "By these energies the crystal can't form from O₂ at 1000 K and 1 bar (−1.10 eV for O), so the growth that needs the least of that gas is taken, whether or not it is the best.", "At a charge of +1 the defect can capture a hole from the valence-band top, which frees 2.52 eV. The atoms then move, by 1.1 amu^½ Å in mass-weighted distance, and give 0.64 eV to phonons, so the emission peaks at 1.88 eV. Of that relaxation, 0.39 eV is the correction for the cell's size, mostly for the ions' polarisation beyond it. The motion and its forces are only those within the cell. By the forces that set off that motion, the phonons' mean energy is 94 meV, and so the Huang–Rhys factor is 6.8. That makes the band 0.58 eV wide at half its height in the cold, and 0.59 eV at 300 K. The two states' parabolas cross 1.4 eV up, which is the classical barrier to capture without light. Any error in HSE06's gap passes into these energies. Stiff modes rule the phonons' mean energy, so the Huang–Rhys factor is a lower bound. The hole is taken from its band's edge, though by this method it first traps itself in this crystal, by 0.32 eV, which would lower the zero-phonon line by as much. In our tests in GaN, this method's emission peaks were 0.15 to 0.9 eV too low.", "Whether the perfect crystal traps an electron as deeply isn't known.", "These numbers aren't settled, and are only for information. With the Fermi level at the valence-band top, the formation energy came out at 1.67 eV or less at a charge of 0. A bound isn't a run's energy, but that of the next charge with a weakly bound carrier added.", "With the Fermi level less than 1.93 eV above the valence-band top its energy is below zero, so it would form until it had pushed the Fermi level back.", "The remaining notes are on the crystal's structure and ground state.", "The crystal's relaxation began in space group P-1 with 14 atoms in the primitive cell, and ended within 0.03 Å of the higher symmetry of space group C2/m.", "The crystal lies 15 meV per atom above another structure of this formula, one from our own calculations in space group P4/n."]}, "run_times": {"this_property": ["Our DFT code, r²SCAN single point, 2 runs (7 atoms): 4 s (120 k-points) and 8 s (480 k-points) on 4 vCPUs (AMD EPYC).", "Our DFT code, r²SCAN single point with band energies, 3 runs (7 atoms): from 4 s (192 k-points, bands at 4 k-points) to 7 s (120 k-points, bands at 165 k-points) on 4 vCPUs, summing to 16 s.", "Our DFT code, HSE06 single point with band energies (7 atoms, 120 k-points, bands at 3 k-points): 30 s on 16 vCPUs (AMD EPYC).", "Our DFT code, r²SCAN DFPT Γ-point phonons, permittivity and Born charges with their ground state (7 atoms, 200 k-points, further k-points of its own for the field's response): 40 s on 4 vCPUs (Intel Xeon 6975P-C).", "pydefect, finite-size charge corrections, 12 runs: 2 to 4 s each on 4 vCPUs (AMD EPYC), summing to 34 s.", "Its runs, timed or not, include those on the perfect crystal, and any on an element, but not those behind its hull of competing phases."]}}